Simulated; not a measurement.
{"formula": "Ca3Co2Ge7", "space_group": "Cmmm", "property": "Bader charges", "method": {"name": "r²SCAN, with Bader's analysis of the density", "program": "our DFT code", "known_error": "In our tests on over 100 crystals, our DFT code's and VASP's mean charges of an element differed by 0.01 e in the median, and by about 0.3 e at most, in perchlorates, where our DFT code's match a calculation with all the electrons."}, "notes": ["Sites are numbered by element in the order of the structure's list, and are given only where an element's atoms differ by 0.05 e or more.", "A Bader charge is not an oxidation state: in a salt it's usually smaller, and in an alloy it also counts how the atoms share the space.", "Our own script averages the atoms' charges, and gives any maximum of the density on a bond between two like atoms of a non-metal or metalloid to those atoms.", "Electrons between the atoms, as in an electride, count as an atom's unless the density has a maximum there.", "The remaining notes are on the crystal's structure and ground state.", "r²SCAN puts the magnetic metals Cr, Fe and Co too low in energy beside many of their compounds, so one that has been made can seem unstable, most of all where that element is among its competing phases."], "values": {"mean_charges_e": {"Ca": 1.36, "Co": -0.46, "Ge": -0.45}, "charges_of_unlike_sites_e": {"Ca1": 1.3, "Ca2": 1.39, "Ge1": -0.46, "Ge2": -0.76, "Ge3": -0.28, "Ge4": -0.31}, "mean_basin_volumes_Å3": {"Ca": 13.2, "Co": 15.0, "Ge": 22.0}}, "structure": {"cell": {"a": 4.162, "b": 25.061, "c": 4.289}, "sites": [["Ca", "2a", 0, 0, 0], ["Ca", "4j", 0, 0.3165, 0.5], ["Co", "4i", 0, 0.1276, 0], ["Ge", "2c", 0.5, 0, 0.5], ["Ge", "4i", 0, 0.2193, 0], ["Ge", "4i", 0, 0.4118, 0], ["Ge", "4j", 0, 0.0882, 0.5]], "relaxed_in": "r²SCAN", "starting_structure": "a calculated one from the Alexandria database"}, "ground_state": {"method": "r²SCAN", "program": "our DFT code", "energy_above_hull_meV_per_atom": 79, "magnetic_order": "none"}, "run_times": {"this_property": ["Our DFT code, r²SCAN single point with Bader charges (12 atoms, 480 k-points): 18 s on 16 vCPUs (AMD EPYC)."]}}